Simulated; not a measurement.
{"formula": "V5Se4", "space_group": "C2/m", "property": "dilute substitutional solute", "of": {"solute": "Al"}, "method": {"name": "r²SCAN supercell, relaxed in a fixed cell and corrected for its strain", "program": "dft", "known_error": "In pure non-magnetic metals, plain r²SCAN missed 22 measured heats of solution by 0.13 eV on average and up to 0.5, 32 changes of volume by 0.6 Å³ and up to 3.8, with transition metals' the worst, and 18 bindings with a vacancy by 0.07 eV and up to 0.2, and all three heats at saturation were 0.3 to 0.7 eV too high; no compound was checked; no magnet was checked in this functional."}, "notes": ["One atom of Al took the place of one of V or Se in an antiferromagnetic supercell of 54 atoms that repeats every 9.8 Å, and the atoms were relaxed in the fixed cell. Each of five unlike sites was calculated.", "An element's sites are numbered in the order in which the structure lists them.", "The remaining notes are on the crystal's structure and ground state.", "r²SCAN can give a metal moments that are too large, or that the real one lacks, and can choose the wrong order.", "r²SCAN's large moments on V made several metals' volumes over 5% too large in our tests."], "caution": "Some of these results are doubtful; see the notes after them.", "values": {"replaces": "V", "site": ["V", "2a", 0, 0, 0], "heat_of_solution_from_its_element_eV": 0.78, "chemical_potential_of_the_replaced_atom_for_that_heat_from_its_element_eV": 0.0, "heat_of_solution_at_saturation_eV": 1.89, "change_of_volume_Å3_per_solute_atom": 1.4}, "structure": {"cell": {"a": 12.832, "b": 3.817, "c": 9.035, "beta": 131.63}, "sites": [["V", "2a", 0, 0, 0], ["V", "4i", 0.3078, 0, 0.6912], ["V", "4i", 0.4053, 0, 0.0727], ["Se", "4i", 0.0652, 0, 0.339], ["Se", "4i", 0.2628, 0, 0.1903]], "relaxed_in": "r²SCAN", "starting_structure": "a calculated one from the Materials Project"}, "ground_state": {"method": "r²SCAN", "program": "dft", "energy_above_hull_meV_per_atom": 63, "magnetic_order": "antiferromagnetic"}, "notes_on_the_results": {"notes": ["Its heat of solution on V1 is 0.78 eV, counted from fcc Al (space group Fm-3m). By these energies the host lies above a mixture of other phases, and so can't grow in equilibrium. The conditions that those would set stand in for its growth, with a chemical potential, counted from the element at 0 K, of 0.00 eV for V. The heat would be 1.21 eV on Se1, 1.35 eV on V3, 1.48 eV on Se2 and 1.53 eV on V2. At saturation the heat on V1 is 1.89 eV, with chemical potentials, counted from the elements at 0 K, of −1.11 eV for Al and 0.00 eV for V, in equilibrium with elemental V and solid V₃Al from our own calculations. That heat depends on how stable solid V₃Al really is, for which only a predicted structure was used. The higher the heat at saturation, the less dissolves. The host lies 63 meV per atom above its competing phases of other formulas, and is taken as level with them for the chemical potentials, which is a convention: setting them by the host and some of those phases could move a heat by many times that much.", "With the Al on V1, relaxing moves the nearest atoms: 8 V by 0.01 Å inwards on average; 4 Se by 0.05 Å outwards on average. The Al stays on the site, and as nearest neighbours has 8 V at 2.60 to 2.85 Å and 4 Se at 2.60 to 2.65 Å. By the cell's stress and the host's bulk modulus, each atom of Al would swell the crystal by 1.4 Å³, or 7% of a mean atom's volume. The Al itself has next to no moment. The cell has a net moment of 1.94 μB.", "On Se1 the Al would change the volume by −1.0 Å³, has next to no moment, and has 6 V at 2.59 to 2.70 Å. On V3 it would change the volume by +0.7 Å³, has next to no moment, and has 5 Se at 2.46 to 2.73 Å and 4 V at 2.58 to 2.91 Å. On Se2 it would change the volume by −1.4 Å³, has a moment of 0.11 μB, and has 6 V at 2.66 to 2.70 Å. On V2 it would change the volume by +0.7 Å³, has next to no moment, and has 5 Se at 2.52 to 2.67 Å and 4 V at 2.73 to 2.82 Å.", "No site between the atoms was calculated. Each cell was relaxed again after the Al had been pushed 0.3 Å off its place, so that no symmetry could hold it. That gained no more than 0.02 eV. A lower form may still have been missed. Zero-point motion and the entropy of vibrations are left out.", "Only the neutral solute was calculated. The host's bands only touch or overlap slightly, so the real crystal may have a gap, and a charged solute may then cost less.", "The remaining notes are on the crystal's structure and ground state.", "The crystal's relaxation began in space group I4/m with 9 atoms in the primitive cell, and didn't keep that symmetry.", "The ground state's bands, in r²SCAN, touch or overlap only slightly, and that functional can close a real gap."]}, "run_times": {"this_property": ["Choice of a supercell: 3 s on 16 vCPUs (AMD EPYC).", "r²SCAN single point (18 atoms, 450 k-points, spin-polarised): 79 s on 16 vCPUs (AMD EPYC).", "r²SCAN single point, 7 runs (spin-polarised): from 71 s (18 atoms, 450 k-points) to 10 min (54 atoms, 150 k-points) on 16 vCPUs (AMD EPYC), summing to 49 min.", "r²SCAN relaxation in a fixed cell, 15 runs (54 atoms, 18 k-points, spin-polarised): from 54 s (4 steps) to 4.3 min (7 steps) on 16 vCPUs (AMD EPYC), summing to 36 min.", "Together these used 23 vCPU-hours.", "Its runs, timed or not, include those on the perfect crystal, but not any shared ones behind its elements' energies and its competing phases."]}}